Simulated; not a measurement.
{"material": "amorphous W₄₉Zn₂₉Al₂₂", "nominal_atomic_percent": {"Al": 22.0, "W": 49.0, "Zn": 29.0}, "how_its_cells_were_made": "The learned potential PET-MAD-S 1.6 cooled 6 melts of about 100 atoms (starting temperature 2700 to 3000 K) at 30 to 95 K/ps, with its pressure corrected to DFT's, to 45% of their starting temperature, and then to 300 K in a few ps. VASP, in r²SCAN at one k-point, without spin, then relaxed each glass's atoms and volume at 0 K. So fast a quench leaves more disorder than a real glass has, and the composition may really crystallise or unmix.", "cell": "Number 1 of 6. One cell's values scatter about the glass's.", "atoms_in_the_cell": {"Al": 22, "W": 49, "Zn": 29}, "structure": {"method": "A learned potential's quench, relaxed in r²SCAN by VASP.", "cubic_cell_side_angstrom": 11.535, "positions_angstrom": {"Al": [[2.01, 10.24, 4.46], [8.85, 4.17, 4.55], [9.12, 7.48, 11.16], [7.25, 1.01, 1.58], [10.75, 5.75, 6.31], [4.6, 1.1, 10.2], [2.59, 5.56, 8.84], [1.77, 5.59, 6.44], [10.71, 4.45, 2.33], [7.32, 3.71, 2.41], [7.83, 6.83, 4.19], [9.69, 0.17, 0.87], [3.4, 10.26, 2.16], [2.88, 8.59, 6.58], [1.14, 5.87, 1.28], [3.59, 4.37, 0.48], [5.4, 9.16, 10.02], [7.61, 5.32, 10.91], [5.56, 9.56, 7.09], [10.65, 9.46, 11.52], [3.78, 6.4, 5.02], [9.84, 2.03, 2.88]], "W": [[2.28, 7.95, 3.1], [2.88, 8.3, 9.43], [4.67, 7.06, 8.03], [7.42, 9.39, 5.02], [9.84, 8.86, 9.05], [5.96, 3.14, 0.12], [6.07, 4.58, 4.77], [9.19, 7.96, 6.48], [3.81, 1.74, 7.48], [2.66, 1.85, 0.49], [3.31, 10.53, 11.08], [8.6, 9.26, 1.7], [10.7, 7.47, 1.74], [10.39, 0.06, 9.76], [10.39, 10.28, 6.88], [1.83, 3.5, 2.39], [5.84, 5.58, 1.35], [3.59, 10.73, 8.46], [4.7, 3.23, 2.57], [10.76, 2.6, 9.58], [4.44, 4.45, 6.9], [5.08, 6.2, 10.45], [6.04, 7.32, 5.89], [9.44, 1.71, 5.46], [0.41, 7.73, 7.8], [1.15, 5.64, 3.91], [4.13, 7.81, 1.03], [11.34, 1.26, 7.2], [1.28, 4.04, 10.79], [1.62, 8.7, 0.61], [8.85, 2.99, 0.49], [1.45, 10.78, 7.01], [0.95, 11.3, 0.32], [1.64, 1.25, 9.54], [11.4, 3.41, 4.95], [0.47, 8.03, 5.21], [9.36, 6.08, 8.86], [0.85, 9.96, 9.45], [3.06, 3.79, 4.83], [5.85, 10.94, 3.53], [1.65, 3.16, 7.67], [10.33, 5.06, 11.23], [11.4, 2.29, 0.53], [7.32, 7.65, 8.88], [8.49, 5.99, 1.88], [0.17, 7.19, 10.41], [4.5, 8.91, 4.29], [7.15, 3.02, 6.51], [8.1, 9.95, 10.68]], "Zn": [[5.0, 1.96, 5.13], [3.57, 5.64, 2.69], [11.27, 11.48, 4.69], [7.91, 10.12, 7.75], [3.33, 1.14, 3.35], [7.13, 1.91, 4.03], [6.38, 8.15, 2.65], [1.86, 1.48, 5.44], [6.78, 7.8, 0.2], [8.69, 1.15, 7.95], [5.87, 2.83, 8.86], [0.89, 0.96, 2.72], [8.24, 3.41, 9.38], [9.87, 9.08, 4.1], [7.68, 1.09, 10.41], [4.85, 0.76, 1.26], [2.58, 6.42, 11.07], [8.71, 11.29, 3.54], [6.99, 0.32, 5.93], [0.13, 5.07, 8.63], [5.91, 10.09, 0.92], [0.14, 9.91, 2.58], [9.83, 3.63, 7.28], [6.6, 5.13, 8.43], [3.61, 3.34, 9.68], [6.14, 0.33, 8.33], [8.03, 5.59, 6.53], [4.04, 11.2, 5.73], [10.18, 6.37, 4.05]]}}, "density": {"method": "The volume that VASP's r²SCAN gave after the learned potential's quench.", "known_error": "Against 31 measured amorphous metals it was 3% high on average, and its root-mean-square error in a change was 9%.", "g_per_cm3": 12.4}, "resistivity": {"method": "Calculated by the Kubo–Greenwood formula, in r²SCAN without spin, by our plane-wave PAW DFT code, at 500 eV on a shifted 3×3×3 mesh. The formula's delta function is broadened to a half-width of 0.1 eV at 1/e of its height. The conductivity is averaged over the axes. The structure is VASP's relaxed one, with no thermal motion, so the temperature enters only by the Fermi function. Spin–orbit coupling, localisation beyond the cell, and a real sample's impurities, voids and surfaces are left out.", "known_error": "It narrowly missed our bar on 93 measured amorphous metals with under 40% of Mn, Fe and Co. It was about 10% low on average, and the root-mean-square error of the logarithm was 26% (32% among films), against 53% for one constant. By a split made afterwards, the 71 that are based on transition metals give 21% against 28%, with 83% of clearly different pairs in the right order, where our bar is 85%. All ten that measure over 300 µΩ cm came out at 0.4 to 0.7 of that. Only one of the 93 held nitrogen, and none was a boride or phosphide of an early transition metal.", "cautions": ["Some of these results are doubtful; see the notes after them."], "at_300_k_microohm_cm": 210.0, "at_other_broadenings_microohm_cm": {"0.05 eV": 231.0, "0.2 eV": 195.0, "0.4 eV": 185.0}, "notes_on_the_results": {"cautions": ["In this cell, Bragg reflections are stronger than in most of our glasses, and such partial order can lower the resistivity.", "In this cell, the program found no broadening at which the conductivity is level at 300 K.", "The ten checked alloys that were calculated at over 200 µΩ cm came out at 0.5 to 1.4 of their measured values, and mostly too low."]}}, "density_of_states": {"method": "Our sums over the same levels, in r²SCAN without spin, by our plane-wave PAW DFT code, each broadened by exp(−x²/s²) with s = 0.15 eV, and counting both spins.", "known_error": "It wasn't checked against measurements. A measured Sommerfeld coefficient is larger than the bare one, by the electrons' coupling to vibrations and spins.", "at_the_fermi_level_per_ev_and_atom": 0.43}, "run_times": ["r²SCAN ground state and Kubo–Greenwood sums in our DFT code (100 atoms): 145 s on 16 vCPUs (AMD EPYC)."]}